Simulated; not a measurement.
{"formula": "NH6PO4", "space_group": "I-42d", "property": "dielectric response", "method": {"name": "r²SCAN perturbation theory, at 0 K", "program": "dft", "known_error": "In our tests against measurements, in r²SCAN, electronic permittivities of main-group and closed-shell compounds were typically 4% too high (65 crystals), but no tested crystal was molecular or hydrogen-bonded."}, "notes": ["The indices and the reflectance, at normal incidence, hold well below the gap and above the vibrations, and the polarisability is by Clausius and Mossotti's relation. A single permittivity is a mean over directions, and the single index and the reflectance follow from the mean electronic permittivity. The principal indices are listed lowest first, and the birefringence is their spread.", "Tensors have x along a and y in the plane of a and b, and a Born tensor is that of the atom at its site's listed position, with a row for each direction of the field. An element's sites are numbered in the structure's order.", "The listed frequencies are harmonic, at Γ and transverse, with each degenerate set given once, and a negative one is imaginary. Stability away from Γ wasn't calculated.", "The remaining notes are on the crystal's structure and ground state.", "The gap in r²SCAN is typically 20 to 30% too narrow, by our tests."], "caution": "Some of these results are doubtful; see the notes after them.", "structure": {"cell": {"a": 7.371, "c": 7.633}, "sites": [["N", "4a", 0, 0, 0], ["H", "8d", 0.3551, 0.25, 0.125], ["H", "16e", -0.1136, 0.5185, 0.1736], ["P", "4b", 0, 0, 0.5], ["O", "16e", 0.0881, 0.6493, 0.8632]], "relaxed_in": "r²SCAN", "starting_structure": "a calculated one from the Materials Project"}, "values": {"static_permittivity": null, "electronic_permittivity": 2.32, "ionic_permittivity": null, "refractive_index": 1.52, "principal_refractive_indices": [1.475, 1.546, 1.546], "birefringence": 0.071, "reflectance_below_the_gap": 0.043, "electronic_polarisability_Å3_per_formula_unit": 7.56, "static_permittivity_tensor": null, "electronic_permittivity_tensor": [[2.39, 0, 0], [0, 2.39, 0], [0, 0, 2.18]], "born_charges_e": [{"site": "N", "mean": -0.7, "tensor": [[-0.77, 0, 0], [0, -0.77, 0], [0, 0, -0.57]]}, {"site": "H1", "mean": 1.08, "tensor": [[0.27, 0, 0], [0, 2.61, -0.27], [0, -0.69, 0.35]]}, {"site": "H2", "mean": 0.51, "tensor": [[0.85, -0.14, 0.26], [-0.11, 0.26, -0.04], [0.26, -0.04, 0.42]]}, {"site": "P", "mean": 3.29, "tensor": [[3.29, -0.42, 0], [0.42, 3.29, 0], [0, 0, 3.29]]}, {"site": "O", "mean": -1.7, "tensor": [[-2.22, -0.4, -0.46], [-0.17, -1.6, -0.43], [-0.57, -0.48, -1.28]]}], "infrared_active_frequencies_cm-1": [-744, -711, 68, 147, 184, 188, 206, 348, 363, 398, 415, 551, 564, 696, 1100, 1183, 1186, 1277, 1282, 1392, 1418, 1499, 1535, 1767, 3286, 3291, 3295], "permittivity_that_each_adds": null, "other_optical_frequencies_cm-1": [114, 179, 214, 314, 343, 478, 488, 488, 548, 688, 883, 985, 1070, 1178, 1288, 1376, 1378, 1457, 1694, 1750, 1797, 3247, 3250, 3281], "highest_polar_longitudinal_frequency_cm-1": 3343}, "measured": ["The measured refractive index is 1.48, for light polarised along c, by oil immersion, on grains (Swanson et al., NBS Circular 539, 1955).", "The measured refractive index is 1.529, for light polarised in the basal plane, by oil immersion, on grains (Swanson et al., NBS Circular 539, 1955).", "An index that is measured with visible or near-infrared light lies above its long-wavelength limit, and the more so the nearer the light is to the gap.", "Measured: refractive index 1.52 (single crystal, ruby laser light).", "Measured: refractive index 1.48 (at 546 nm).", "Measured: size of the birefringence 0.0454 (single crystal, at 589 nm, negative uniaxial).", "Measured: size of the birefringence 0.045 (single crystal, green light, optically negative)."], "ground_state": {"method": "r²SCAN", "program": "dft", "energy_above_hull_meV_per_atom": 6, "magnetic_order": "none"}, "notes_on_the_results": {"notes": ["The static permittivity is too unsure to count as a result. A vibration at Γ is imaginary, at 744i cm⁻¹, so in r²SCAN the crystal would distort, unless zero-point motion or heat holds it. The ions' response holds only at a minimum. Moving the atoms along the vibration at 744i cm⁻¹ would lower the space group to Fdd2. From the electrons and the real vibrations alone, the static permittivity would be 7.94 in the plane of a and b and 4.44 along c, with a mean of 6.78. That leaves out a polar vibration that came out imaginary or at zero, so a real crystal's value may be far higher for a field along that vibration's dipole.", "The lowest optical vibration's kinetic energy is 71% H and 20% P, and the highest one's 91% H.", "By site, the lowest vibration's kinetic energy is 71% H1 and 20% P.", "A proton lies in a short hydrogen bond, which harmonic vibrations describe poorly.", "The remaining notes are on the crystal's structure and ground state.", "The crystal lies 6 meV per atom above another structure of this formula, one from the Materials Project in space group Fdd2, made of separate H₂PO₄ and NH₄ groups."]}, "run_times": {"this_property": ["r²SCAN DFPT Γ-point phonons, permittivity and Born charges with their ground state (24 atoms, 45 k-points, further k-points of its own for the field's response): 16 s on 16 vCPUs (AMD EPYC)."]}}